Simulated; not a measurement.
{"formula": "Ba2Pd5Sb4", "space_group": "Fmmm", "property": "relaxed structure and formation energy", "method": {"name": "r²SCAN+rVV10", "program": "dft"}, "notes": ["A learned potential took the relaxation's first steps, and DFT finished it. No distortion of lower symmetry was looked for, except any that an order of spins or orbitals brings, so the crystal may be unstable against one.", "The values with spin–orbit coupling rest on a further run, with no atom moved. All the others leave it out.", "The hull is built from a list of measured and predicted phases of these elements, in the same method. Most of those were relaxed by a learned potential and then loosely by DFT, which in a few left the potential's cell as it was.", "In our tests the cohesive energies of 22 transition metals missed by 0.4 eV per atom on average, and a compound carries its elements' errors in proportion.", "The states at the Fermi level are averaged over about 0.1 eV.", "A label such as Pd1 counts that element's sites, in the structure's order.", "The formation energy is relative to bcc Ba, fcc Pd (ferromagnetic in r²SCAN+rVV10, unlike the real metal; the moments lower that metal by about 10 meV per Pd atom) and rhombohedral Sb.", "Our list of phases has no other structure of this formula, so none was compared."], "values": {"formation_energy_eV_per_atom": -0.724, "energy_above_hull_meV_per_atom": 96, "cohesive_energy_eV_per_atom": 4.17, "band_gap_eV": 0.0, "states_at_fermi_level_per_eV_per_atom": 0.35, "unenhanced_sommerfeld_coefficient_mJ_per_K2_per_mol_of_atoms": 0.83, "density_g_per_cm3": 8.0, "volume_Å3_per_atom": 24.42, "magnetic_order": "none", "formation_energy_with_spin_orbit_eV_per_atom": -0.719, "band_gap_with_spin_orbit_eV": 0.0, "states_at_fermi_level_with_spin_orbit_per_eV_per_atom": 0.35, "dimensions_of_bonding": 3, "is_polar": false, "nearest_neighbours_Å": {"Pd–Sb": 2.63, "Ba–Sb": 3.6}, "neighbours": {"Ba": "8 Sb (4 at 3.60, 2 at 3.82 and 2 at 4.01 Å), 10 Pd (4 at 3.61, 2 at 3.81 and 4 at 3.88 Å) and 1 Ba at 4.38 Å", "Pd1": "4 Sb at 2.63 Å, 4 Pd at 3.20 Å and 4 Ba at 3.81 Å", "Pd2": "4 Sb at 2.68 Å, 4 Pd (2 at 3.11 and 2 at 3.20 Å) and 4 Ba at 3.88 Å [2 more Pd at 3.86 Å]", "Pd3": "4 Sb at 2.67 Å, 2 Pd at 3.11 Å and 4 Ba at 3.61 Å", "Sb": "5 Pd (1 at 2.63, 2 at 2.67 and 2 at 2.68 Å), 4 Sb (1 at 3.57, 2 at 3.71 and 1 at 3.87 Å) and 4 Ba (2 at 3.60, 1 at 3.82 and 1 at 4.01 Å)"}, "lowest_mixture_of_other_formulas": [{"formula": "BaPd5Sb3", "space_group": "Cmcm", "share_of_atoms": 0.409, "formation_energy_eV_per_atom": -0.691, "structure_is_from": "Alexandria"}, {"formula": "BaPd2Sb2", "space_group": "P4/nmm", "share_of_atoms": 0.341, "formation_energy_eV_per_atom": -0.873, "structure_is_from": "the Materials Project"}, {"formula": "Ba3Pd4Sb4", "space_group": "C2/m", "share_of_atoms": 0.25, "formation_energy_eV_per_atom": -0.958, "structure_is_from": "Alexandria"}], "energy_above_that_mixture_meV_per_atom": 96}, "structure": {"cell": {"a": 6.226, "b": 11.186, "c": 15.428}, "sites": [["Ba", "8i", 0, 0, 0.3581], ["Pd", "4a", 0, 0, 0], ["Pd", "8e", 0.25, 0.25, 0], ["Pd", "8f", 0.25, 0.25, 0.25], ["Sb", "16m", 0, 0.1597, 0.1254]], "relaxed_in": "r²SCAN+rVV10", "before_relaxation": {"source": "a calculated one from the Alexandria database", "space_group": "Fmmm", "cell": {"a": 6.279, "b": 11.3, "c": 15.703}, "sites": [["Ba", "8i", 0, 0, 0.3588], ["Pd", "4a", 0, 0, 0], ["Pd", "8e", 0.25, 0.25, 0], ["Pd", "8f", 0.25, 0.25, 0.25], ["Sb", "16m", 0, 0.1608, 0.125]]}}, "notes_on_the_results": {"notes": ["No lower state came from starting with parallel spins."], "on_the_method": {"known_error": "On compounds with a large volume per atom in our tests, it missed measured formation enthalpies by 0.06 eV per atom and volumes by 1.7% on average. Its competing phases and elements may have used any of our builds. Put on one zero, their energies agreed within 0.13 meV per atom in nine of ten, but about one magnetic run in fifty ended in another state."}}, "run_times": {"relaxation_and_ground_state": ["The learned potential PET-MAD, first guess at the structure, which DFT may not use (11 atoms): 10 s on 4 vCPUs (Intel Xeon).", "r²SCAN+rVV10 single point, 2 runs (11 atoms): 12 s (32 k-points, spin-polarised) and 14 s (144 k-points, light settings) on 4 vCPUs (AMD EPYC).", "r²SCAN+rVV10 single point, 3 runs (11 atoms): from 6 s (144 k-points, spin-polarised, light settings) to 16 s (384 k-points) on 16 vCPUs, summing to 33 s.", "r²SCAN+rVV10 relaxation (11 atoms, 144 k-points, 5 steps): 40 s on 16 vCPUs (Intel Xeon).", "r²SCAN+rVV10 single point with band energies (11 atoms, 160 k-points, bands at 160 k-points): 24 s on 16 vCPUs (AMD EPYC).", "r²SCAN+rVV10 single point with density of states (11 atoms, 81 k-points, 648-point k-mesh for the density of states): 15 s on 16 vCPUs (AMD EPYC).", "r²SCAN+rVV10+SOC single point with density of states (11 atoms, 81 k-points, 648-point k-mesh for the density of states): 25 s on 16 vCPUs (AMD EPYC).", "Together these used 39 vCPU-minutes."]}}